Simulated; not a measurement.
{"formula": "SrYSb", "space_group": "I4/mmm", "property": "magnetic moments under pressure", "method": {"name": "r²SCAN+rVV10, from cells of slightly less and more volume with the shape and atoms relaxed, at 0 K", "program": "dft", "known_error": "In our tests of r²SCAN on three strongly magnetic metals, the net moment's fall with pressure was within 12% of the measured one in two of them, but three times too small in YFe₂, and in 29 crystals whose d ln m/d ln V was 1 or more, another meta-GGA found no magnetic order in half, and typically differed by a factor of two in the rest."}, "notes": ["The values leave out spin–orbit coupling.", "The remaining notes are on the crystal's structure and ground state.", "r²SCAN+rVV10 can give a metal moments that are too large, or that the real one lacks, and can choose the wrong order."], "caution": "The crystal's structure or ground state is in some doubt; see the notes after the results.", "values": {"log_moment_slope_with_log_volume": -1.07, "hydrostatic_bulk_modulus_GPa": 41.8}, "structure": {"cell": {"a": 4.805, "c": 17.223}, "sites": [["Sr", "4e", 0, 0, 0.1748], ["Y", "4c", 0, 0.5, 0], ["Sb", "4e", 0, 0, 0.3724]], "relaxed_in": "r²SCAN+rVV10", "starting_structure": "a calculated one from the Alexandria database"}, "ground_state": {"method": "r²SCAN+rVV10", "program": "dft", "energy_above_hull_meV_per_atom": 29, "magnetic_order": "ferromagnetic", "kind_of_order_is_decided_in_this_method": false}, "notes_on_the_results": {"notes": ["With 2% less and more volume (steps of 0.02 in ln V), and the shape and atoms relaxed, in the same magnetic order, the pressure changes by +0.87 and −0.80 GPa, which is a bulk modulus of 41.8 GPa. Each 1% of volume changes a by 0.38% and c by 0.24%.", "The integral of the spin density's size, which is 0.27 μB per atom, changes by +1.99% when squeezed and by −2.28% when stretched, so d ln m/d ln V is −1.07. The net moment changes by +0.017 and −0.020 μB per formula unit.", "The remaining notes are on the crystal's structure and ground state.", "The magnetic order is undecided, since the lowest states are too close to rank with confidence."]}, "run_times": {"this_property": ["r²SCAN+rVV10 relaxation in a fixed cell, 7 runs (6 atoms, 400 k-points, spin-polarised): from 8 s (1 step) to 28 s (4 steps) on 16 vCPUs, summing to 2.2 min."]}}